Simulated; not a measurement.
{"step": "HfH(cyclo[CCHCHCHCH])(NH)Cl* → Hf(cyclo[CCHCHCHCH])(NH)Cl* + H*", "face": "HfN(100)", "about": "Part of a network of reactions for the thermal atomic layer deposition of HfN on itself. The slab was cut from the crystal at rev-vdW-DF2's lattice (a = 4.529 Å), and is 6.9 Å thick, with its lowest 50% of atoms held and Hf and N outermost. In rev-vdW-DF2 it had the lowest surface energy of 6 endings with the film's own formula, of 6 low-index faces that aren't polar, each in its smallest cell. In rev-vdW-DF2's tests of this slab with Cl, CO and an adatom, a finer k-mesh than the energies' moved an energy of adsorption by up to 0.02 eV (1.1%), a wider cell (where the site was the same) by 0.01 eV (0.6%), and more held layers by 0.07 eV (3.0%), where the percentages are of those energies' mean size. Its low work function can bring the program's warning of density in the vacuum, but 7.5 Å more vacuum moved the energies of NH₃, NH₂ and Br by at most 0.001 eV (0.1% of their binding). Vibrations are taken on a rigid slab, so by the reduced mass the stretch of a bond to one of its N, other than H's, can be a quarter or more too low.", "method": "Plane-wave PAW DFT in our DFT code. rev-vdW-DF2 made the structures and vibrations, from starts that learned potentials proposed, and r²SCAN+rVV10, optB88-vdW and RPBE are single points on those structures. optB88-vdW is close kin to rev-vdW-DF2, so their agreement shows little, and RPBE has no dispersion, so it binds large fragments too weakly. A star marks what is adsorbed. Each fragment is alone in its cell on a clean face, where a film that grows is crowded and rough. Energies are electronic, with no zero-point energy unless they say so. The slab is Hf40N40, with its lowest 40 atoms held, in a cell of 1.03 nm² by 25 Å, with a dipole correction. Its k-mesh is 2×2 shifted for structures and 3×3 for energies, which are extrapolated from a Gaussian smearing of 0.2 eV. Each energy had a search for lower electronic states. rev-vdW-DF2's also tested for a magnet, and the other methods have spin only where it found one. Wavenumbers are with the slab held still, so by the reduced mass the stretch of a bond to one of its atoms is too low, by up to about half where that atom is much the lighter. Reactants and products are each at their lowest found, and apart, from runs that aren't among those timed here. Atoms count as bonded within 1.22 times the sum of their covalent radii plus 0.1 Å, and hollows of different stacking aren't told apart.", "search": "The learned potential PET-MAD began 18 scans and 40 guesses with the bonds half made, and refined the lowest, which it also tried at 24 other places. Another learned potential climbed from 32 copies of the lowest tops. DFT tried 2 of the lowest paths, and a lower one may exist. Moves between sites and conformers are taken to be faster than the step. One calculator jumped between all these structures, which is the likely cause of any warning on its trajectory's energy.", "known_errors": ["Against 15 barriers of small molecules on Ru, Rh, Ir and NiAl, derived from measurements (three are those of functionals that match molecular beams, one of them RPBE), the mean absolute error was 0.41 eV (46% of the mean size) in rev-vdW-DF2, 0.50 (55%) in r²SCAN+rVV10, 0.35 (39%) in optB88-vdW and 0.16 (18%) in RPBE. On average rev-vdW-DF2 put the 7 from the gas 0.56 eV (77%) too low, the 5 splittings on the surface 0.29 eV (31%) too low and the 3 recombinations 0.28 eV (22%) too high. In rev-vdW-DF2, 29 differences between them of over 0.2 eV (0.87 on average) were 58% off, and 86% had the right sign. So rev-vdW-DF2 missed our pass mark (0.2 eV and 25%, with differences under 50% off and 85% right in sign). RPBE met it. Trends between faces are barely tested. No measured case had a halogen, a precursor or a large ligand, or was on Mo or a silicide.", "In all 26 whole reactions that were checked against tabulated enthalpies (of metal halides, carbonyls and RuO₄), all four methods put the way from the gaseous precursor to the film too far uphill, by a mean 1.6 to 1.9 eV a molecule (47% to 57% of the mean size). Their spread doesn't show this error, and how it's shared among the steps is unknown.", "A random 162 steps were searched again on PET-MAD alone, about three times as hard and from another seed. In rev-vdW-DF2 its top was over 0.1 eV lower (about 14% of a typical barrier) in 24, and that much higher in 11. Only 10 of the lower ones were converged saddles that lead to the products, and those were at most 0.5 eV lower.", "As a test of the program alone, VASP made r²SCAN+rVV10 single points on the same structures for 1099 steps of smaller fragments without spin. Its barriers differed from our DFT code's by a mean 0.004 eV (0.6% of their mean size), and by at most 0.03."], "outcome": "The top is a saddle that was converged on DFT's forces, with a negative curvature along its mode. DFT relaxations from its two sides gave the structures before and after it. Those could stop at 0.05 eV/Å, so either may be a shelf and no true minimum.", "top_above_the_reactants_eV": {"rev-vdW-DF2": 0.63, "r²SCAN+rVV10": 0.66, "optB88-vdW": 0.69, "RPBE": 0.38, "range": "0.31 eV, 53% of their mean size (0.06 eV without RPBE)"}, "reaction_energy_eV": {"rev-vdW-DF2": 0.33, "r²SCAN+rVV10": 0.3, "optB88-vdW": 0.37, "RPBE": -0.01, "range": "0.38 eV, 150% of their mean size (0.07 eV without RPBE)", "signs": "too near zero to tell"}, "rates": {"about": "By transition-state theory, at kT/h over the highest in free energy of the top and the two sides, with no tunnelling, diffusion or count of equivalent paths. Where two fragments meet, a constant is per site, and is to be multiplied by both coverages. The adsorbate's atoms vibrate harmonically on a rigid slab, with imaginary modes and those under 50 cm⁻¹ raised to that, which understates the entropy of what is loosely bound.", "°C": [200, 300, 400], "forward": {"rev-vdW-DF2_zero_point_change_to_the_top_eV": 0.01, "rev-vdW-DF2_prefactor_over_the_top_at_300_°C_per_s": "2.9e+12", "log10_rate_constant_per_s": {"rev-vdW-DF2": [5.7, 6.9, 7.7], "r²SCAN+rVV10": [5.3, 6.6, 7.5], "optB88-vdW": [5.0, 6.3, 7.2], "RPBE": [8.3, 9.0, 9.6], "range": [3.3, 2.7, 2.4], "range_without_RPBE": [0.7, 0.6, 0.5]}}, "backward": {"rev-vdW-DF2_zero_point_change_to_the_top_eV": -0.01, "rev-vdW-DF2_prefactor_over_the_top_at_300_°C_per_s": "3.4e+12", "log10_rate_constant_per_s": {"rev-vdW-DF2": [9.4, 9.9, 10.3], "r²SCAN+rVV10": [8.7, 9.4, 9.8], "optB88-vdW": [9.2, 9.8, 10.2], "RPBE": [8.4, 9.1, 9.7], "range": [1.0, 0.8, 0.6], "range_without_RPBE": [0.7, 0.5, 0.5]}}}, "in_rev-vdW-DF2": {"apart": {"HfH(cyclo[CCHCHCHCH])(NH)Cl*": "Hf to 4 Hf and 1 N; C to 1 Hf; Cl to 1 Hf; H to 1 Hf; N to 1 Hf", "Hf(cyclo[CCHCHCHCH])(NH)Cl*": "Hf to 4 Hf and 1 N; C to 1 Hf; Cl to 1 Hf; N to 1 Hf", "H*": "H to 1 Hf"}, "along_the_path": {"before": {"eV_against_the_top_on_the_structures_mesh": -0.61, "parting_Hf1–H12_Å": 2.08, "bonded": "Hf to 4 Hf and 1 N; C to 1 Hf; Cl to 1 Hf; H to 1 Hf; N to 1 Hf"}, "top": {"eV_against_the_top_on_the_structures_mesh": 0.0, "parting_Hf1–H12_Å": 3.53, "bonded": "Hf to 4 Hf and 1 N; C to 1 Hf; Cl to 1 Hf; H to 1 Hf; N to 1 Hf"}, "after": {"eV_against_the_top_on_the_structures_mesh": -0.03, "parting_Hf1–H12_Å": 3.87, "bonded": "Hf to 4 Hf and 1 N; C to 1 Hf; Cl to 1 Hf; H to 2 Hf; N to 1 Hf"}}, "at_the_top": {"bonds_to_the_slab_Å": {"Hf1–N(s)": [2.17], "Hf1–Hf(s)": [3.09, 3.25, 3.28, 3.4], "C2–Hf(s)": [2.31], "Cl11–Hf(s)": [2.65], "H12–Hf(s)": [2.02], "N13–Hf(s)": [2.09]}, "own_bonds_Å": {"Hf1–C2": 2.35, "Hf1–C3": 2.44, "C2–C3": 1.44, "Hf1–C5": 2.57, "C3–C5": 1.42, "Hf1–C7": 2.55, "C5–C7": 1.42, "Hf1–C9": 2.43, "C2–C9": 1.45, "C7–C9": 1.42, "Hf1–Cl11": 2.52, "Hf1–N13": 2.01}, "bader_charge_e": -1.51, "bader_charges_e": {"Hf1": 2.01, "C2": -0.58, "C3": -0.15, "C5": -0.16, "C7": -0.17, "C9": -0.21, "Cl11": -0.72, "N13": -1.41}, "work_function_eV": {"clean": 2.87, "with_it": 3.48}, "d_band_centre_of_the_bonded_atoms_when_clean_eV": 1.44, "largest_move_of_a_slab_atom_Å": 0.25, "wavenumbers_cm-1": "171i 65 75 86 118 144 165 175 182 239 250 270 311 377 462 520 593 600 661 675 769 775 788 837 840 846 875 1001 1019 1042 1100 1137 1172 1256 1326 1382 1397 3075 3099 3115 3130 3434", "structure_Å": "Hf1 0.00 0.00 2.30; C2 -0.52 -2.29 2.36; C3 -1.36 -1.71 3.38; H4 -2.44 -1.58 3.29; C5 -0.58 -1.24 4.47; H6 -0.95 -0.74 5.36; C7 0.78 -1.53 4.18; H8 1.63 -1.31 4.82; C9 0.81 -2.20 2.93; H10 1.72 -2.57 2.45; Cl11 1.44 2.05 2.60; H12 3.41 -0.67 1.65; N13 -1.78 0.92 2.18; H14 -2.54 0.92 2.86; Hf(s) 1.19 1.98 -0.04; Hf(s) 2.28 -1.11 0.04; Hf(s) -1.95 0.94 0.10; Hf(s) -0.87 -2.21 0.07; N(s) 0.15 -0.09 0.13"}}, "run_times": ["a search for a fragment's poses with the learned potential PET-MAD (94 atoms): 929 s on 16 vCPUs (Intel Xeon).", "a search for a step's saddles with the learned potential PET-MAD (94 atoms): 946 s on 16 vCPUs (Intel Xeon).", "rev-vdW-DF2 search for a saddle and its ends in our DFT code, with the learned potential PET-MAD choosing the steps, 2 runs (94 atoms): 655 to 910 s each on 16 vCPUs (Intel Xeon).", "rev-vdW-DF2 relaxation of a slab in our DFT code (80 atoms): 41 s on 16 vCPUs (AMD EPYC).", "rev-vdW-DF2 single point on a slab in our DFT code, with a search for lower electronic states, 3 runs (80 to 94 atoms): 50 to 641 s each on 16 vCPUs (AMD EPYC, Intel Xeon).", "r²SCAN+rVV10 single point on a slab in our DFT code, with a search for lower electronic states, 2 runs (80 to 94 atoms): 185 to 191 s each on 16 vCPUs (AMD EPYC).", "optB88-vdW single point on a slab in our DFT code, with a search for lower electronic states, 2 runs (80 to 94 atoms): 68 to 229 s each on 16 vCPUs (AMD EPYC, Intel Xeon).", "RPBE single point on a slab in our DFT code, with a search for lower electronic states, 2 runs (80 to 94 atoms): 60 to 80 s each on 16 vCPUs (AMD EPYC).", "searches for saddles and their ends with a learned potential, and not DFT (94 atoms): 25 s on one shared H100.", "rev-vdW-DF2 force constants of an adsorbate by finite differences in our DFT code, 3 runs (94 atoms): 543 to 1,078 s each on 16 vCPUs (AMD EPYC, Intel Xeon)."]}